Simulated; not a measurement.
{"material": "amorphous HfSiO₄ on SiGe", "family": "amorphous insulators on silicon, germanium and other cubic channels", "design": {"channel": "SiGe", "host": "Si", "guest": "Hf", "share": 0.5, "nitrogen": 0}, "what": "one periodic stack of amorphous HfSiO₄ and SiGe(001), with two interfaces", "formula": "Hf21Ge44O100Si65", "method": "A stack is periodic, with two abrupt interfaces on SiGe(001), and has no native oxide, interlayer, hydrogen or fixed charge. The insulator has just enough extra anions to take the electrons of the faces' cut bonds. The channel is an unstrained, ordered cell of eight atoms, and not a random alloy. The insulator was melted and quenched between the faces by the learned potential PET-MAD, with every mass set to 25 u, under restraints that keep the channel whole, its back bonds free of anions, the anions apart and the film unpolarised. Then r²SCAN relaxed it for up to about eight steps at one k-point, with the channel's inner planes held, and lined up the two sides by the potentials at their atoms. The insulator's edges are medians over 6 cells of the glass alone, which PET-MAD quenched and r²SCAN relaxed. They are from PBE0 with 1/ε∞ of exact exchange, in one snapshot of PET-MAD's zero-point and 300 K vibrations. The channel's edges are HSE06's at r²SCAN's lattice, with the valence edge raised as spin–orbit coupling raises r²SCAN's. The code is our DFT code, but for the channel's lattice and spin–orbit shift and the glass's ε∞, which are VASP's.", "check_against_measurements": {"summary": "This method failed its check, against internal photoemission from one group on 12 channels and photoemission from seven groups on silicon. Between channels, a change in the insulator's conduction edge over the channel's valence edge was 0.68 eV off (root mean square), where 0.5 was allowed and predicting no change gives 0.70. A change of insulator was 0.69 eV off for electrons, against 0.64, and 0.87 for holes, against 0.92. Without silica, both were about twice as far off as predicting no change. Against internal photoemission, the conduction edges of insulators other than silica lay 0.5 eV too low on silicon, on average, and 0.5 eV too high on germanium. Barriers for holes were 0.7 eV too high on average, and Al₂O₃'s and HfO₂'s on silicon 0.9 to 2.3 eV too high. Nine of the alloy channels weren't compared, SiGe among them. The channel's gap, which the barrier for electrons subtracts, is unchecked, as are the density, the permittivity and the bonds.", "properties": {}}, "caveats": ["The potential feels no long-range field, and it sets where the ions near the interface end up, and so the interface's dipole. Melting eight pairs again in r²SCAN moved their mean barriers by up to 0.7 eV, and the standard errors leave that out.", "A stack has a gap if r²SCAN gives it over 0.3 eV at its one k-point. The others are averaged in, and the mean is unsound if they are the majority.", "By our own rule, a cell is partly crystallised if its cations' strongest Bragg peak is over half a perfect crystal's. Glassy ones have 0.15 to 0.4 of it, and some lie between.", "The hybrid's gaps of these glasses can miss those of real films by about 2 eV either way. Silica's is 9.9 eV against a measured 8.9 (Afanas'ev and Stesmans, 2000)."], "this_stack": {"electron_barrier_ev": 2.202, "hole_barrier_ev": 4.478, "r2scan_gap_at_one_k_point_ev": 0.424}, "mean_of_all_stacks": {"electron_barrier_ev": 2.623, "hole_barrier_ev": 4.057, "percent_with_a_gap": 90.0}, "partly_crystallised": false, "strongest_bragg_peak_of_the_cations": 0.203, "mean_atom_of_the_channel_faces": {"bonds_to_insulator_anions": 2.0, "bonds_to_insulator_cations": 0.0, "bonds_along_the_face": 0.0, "share_with_under_four_bonds": 0.125}, "largest_force_left_ev_angstrom": 0.315, "quench_ps": 13.8, "structure_from_learned_potential": {"lattice_angstrom": [[11.106, 0.0, 0.0], [0.0, 11.106, 0.0], [0.0, 0.0, 32.349]], "sites_fractional": [["Si", 0.0242, 0.0021, 0.4311], ["Ge", 0.2248, 0.2283, 0.4315], ["Si", 0.0126, 0.5239, 0.4333], ["Ge", 0.2305, 0.7244, 0.431], ["Si", 0.4986, 0.0224, 0.4504], ["Ge", 0.7294, 0.2075, 0.4342], ["Si", 0.5395, 0.5183, 0.4291], ["Ge", 0.7217, 0.7445, 0.4119], ["Si", 0.1099, 0.3739, 0.3903], ["Ge", 0.3845, 0.1187, 0.3903], ["Si", 0.1261, 0.8702, 0.3862], ["Ge", 0.381, 0.6146, 0.3895], ["Si", 0.6285, 0.3651, 0.3891], ["Ge", 0.8778, 0.1074, 0.3888], ["Si", 0.5965, 0.8969, 0.386], ["Ge", 0.8845, 0.6251, 0.3845], ["Si", 0.9961, 0.246, 0.3457], ["Ge", 0.251, 0.0012, 0.3448], ["Si", 0.0051, 0.7521, 0.3425], ["Ge", 0.2437, 0.495, 0.346], ["Si", 0.5019, 0.248, 0.3452], ["Ge", 0.7432, 0.9967, 0.3435], ["Si", 0.4989, 0.7475, 0.3447], ["Ge", 0.7476, 0.4953, 0.3442], ["Si", 0.1223, 0.125, 0.3004], ["Ge", 0.3778, 0.375, 0.3004], ["Si", 0.1223, 0.625, 0.3004], ["Ge", 0.3778, 0.875, 0.3004], ["Si", 0.6223, 0.125, 0.3004], ["Ge", 0.8778, 0.375, 0.3004], ["Si", 0.6223, 0.625, 0.3004], ["Ge", 0.8778, 0.875, 0.3004], ["Si", 0.0027, 0.0, 0.2575], ["Ge", 0.2472, 0.25, 0.2575], ["Si", 0.0027, 0.5, 0.2575], ["Ge", 0.2472, 0.75, 0.2575], ["Si", 0.5027, 0.0, 0.2575], ["Ge", 0.7472, 0.25, 0.2575], ["Si", 0.5027, 0.5, 0.2575], ["Ge", 0.7472, 0.75, 0.2575], ["Si", 0.1223, 0.375, 0.2146], ["Ge", 0.3778, 0.125, 0.2146], ["Si", 0.1223, 0.875, 0.2146], ["Ge", 0.3778, 0.625, 0.2146], ["Si", 0.6223, 0.375, 0.2146], ["Ge", 0.8778, 0.125, 0.2146], ["Si", 0.6223, 0.875, 0.2146], ["Ge", 0.8778, 0.625, 0.2146], ["Si", 0.0027, 0.25, 0.1717], ["Ge", 0.2472, 0.0, 0.1717], ["Si", 0.0027, 0.75, 0.1717], ["Ge", 0.2472, 0.5, 0.1717], ["Si", 0.5027, 0.25, 0.1717], ["Ge", 0.7472, 0.0, 0.1717], ["Si", 0.5027, 0.75, 0.1717], ["Ge", 0.7472, 0.5, 0.1717], ["Si", 0.1223, 0.125, 0.1287], ["Ge", 0.3778, 0.375, 0.1287], ["Si", 0.1223, 0.625, 0.1287], ["Ge", 0.3778, 0.875, 0.1287], ["Si", 0.6223, 0.125, 0.1287], ["Ge", 0.8778, 0.375, 0.1287], ["Si", 0.6223, 0.625, 0.1287], ["Ge", 0.8778, 0.875, 0.1287], ["Si", 0.9931, 0.008, 0.0879], ["Ge", 0.2444, 0.2543, 0.086], ["Si", 0.0035, 0.4994, 0.0841], ["Ge", 0.247, 0.751, 0.0857], ["Si", 0.5034, 0.0018, 0.0846], ["Ge", 0.7459, 0.246, 0.0848], ["Si", 0.5013, 0.5037, 0.0858], ["Ge", 0.7551, 0.7426, 0.0851], ["Si", 0.1095, 0.3652, 0.0404], ["Ge", 0.3871, 0.1436, 0.0436], ["Si", 0.1133, 0.8805, 0.0487], ["Ge", 0.3888, 0.6398, 0.0425], ["Si", 0.6186, 0.3743, 0.0435], ["Ge", 0.8919, 0.142, 0.0409], ["Si", 0.6274, 0.8695, 0.0449], ["Ge", 0.9016, 0.6356, 0.0375], ["Si", 0.0621, 0.2473, 0.9775], ["Ge", 0.2239, 0.031, 0.0142], ["Si", 0.0041, 0.7963, 0.9925], ["Ge", 0.2577, 0.4971, 0.0087], ["Si", 0.4781, 0.2858, 0.9949], ["Ge", 0.7767, 0.9792, 0.0063], ["Si", 0.5424, 0.7296, 0.9974], ["Ge", 0.7493, 0.5063, 0.0044], ["O", 0.3833, 0.8131, 0.8309], ["O", 0.4161, 0.6484, 0.7259], ["O", 0.9355, 0.5929, 0.548], ["O", 0.2926, 0.9547, 0.9731], ["O", 0.9758, 0.9315, 0.4716], ["O", 0.3688, 0.3853, 0.9864], ["O", 0.6524, 0.3187, 0.8385], ["O", 0.1573, 0.3031, 0.9465], ["O", 0.8043, 0.3688, 0.7738], ["O", 0.9706, 0.1408, 0.5325], ["O", 0.6919, 0.0051, 0.9609], ["Si", 0.4058, 0.3396, 0.6388], ["Si", 0.5475, 0.1023, 0.7471], ["O", 0.8782, 0.2474, 0.6596], ["O", 0.6147, 0.9759, 0.5979], ["Si", 0.7631, 0.781, 0.6687], ["O", 0.9388, 0.8901, 0.827], ["Si", 0.9257, 0.4243, 0.7548], ["O", 0.8089, 0.9546, 0.7635], ["O", 0.5125, 0.2494, 0.6252], ["O", 0.5608, 0.655, 0.8591], ["O", 0.5788, 0.4496, 0.7746], ["O", 0.9319, 0.4892, 0.4731], ["O", 0.1401, 0.7466, 0.8424], ["O", 0.2849, 0.2464, 0.6528], ["Si", 0.8661, 0.2771, 0.9109], ["O", 0.9726, 0.6055, 0.8644], ["Hf", 0.9751, 0.7162, 0.813], ["O", 0.1814, 0.1375, 0.7359], ["O", 0.039, 0.8415, 0.5755], ["O", 0.3312, 0.1077, 0.8188], ["O", 0.6325, 0.6306, 0.4354], ["Hf", 0.9896, 0.0574, 0.8518], ["Hf", 0.1311, 0.6297, 0.907], ["O", 0.9492, 0.2145, 0.8764], ["O", 0.772, 0.7408, 0.8239], ["O", 0.5198, 0.465, 0.4751], ["O", 0.3248, 0.2532, 0.8835], ["O", 0.3448, 0.4394, 0.7538], ["O", 0.8032, 0.2438, 0.481], ["Si", 0.694, 0.4104, 0.8038], ["Hf", 0.9155, 0.4192, 0.6445], ["O", 0.2224, 0.5479, 0.9574], ["O", 0.3874, 0.9407, 0.8952], ["O", 0.461, 0.422, 0.6759], ["O", 0.1006, 0.1092, 0.9885], ["O", 0.0303, 0.777, 0.7551], ["O", 0.5762, 0.0198, 0.7901], ["O", 0.0772, 0.1264, 0.6438], ["Si", 0.1549, 0.2413, 0.623], ["O", 0.7537, 0.1872, 0.5611], ["Si", 0.8553, 0.2276, 0.5275], ["Hf", 0.3628, 0.8954, 0.5114], ["O", 0.5115, 0.8934, 0.4745], ["O", 0.116, 0.0058, 0.8881], ["O", 0.3919, 0.9953, 0.6345], ["Hf", 0.29, 0.4005, 0.9207], ["O", 0.0004, 0.594, 0.644], ["O", 0.195, 0.9925, 0.5257], ["Hf", 0.6565, 0.2999, 0.5927], ["O", 0.1888, 0.9321, 0.6967], ["O", 0.7114, 0.9042, 0.6905], ["Si", 0.8871, 0.557, 0.903], ["Si", 0.777, 0.0044, 0.7183], ["O", 0.6354, 0.6188, 0.9956], ["O", 0.5776, 0.3773, 0.5473], ["O", 0.0373, 0.0977, 0.7919], ["Si", 0.4578, 0.3673, 0.7735], ["Hf", 0.5422, 0.3008, 0.8881], ["O", 0.2004, 0.4924, 0.8797], ["O", 0.7272, 0.2244, 0.9108], ["O", 0.2068, 0.6358, 0.5735], ["O", 0.8851, 0.876, 0.9834], ["O", 0.1186, 0.6155, 0.4464], ["Hf", 0.278, 0.1499, 0.5274], ["Hf", 0.7459, 0.9186, 0.8187], ["O", 0.3784, 0.0616, 0.4787], ["Si", 0.3, 0.579, 0.7444], ["O", 0.2873, 0.735, 0.9074], ["O", 0.2674, 0.6468, 0.7874], ["Hf", 0.0101, 0.6376, 0.7091], ["O", 0.8036, 0.0301, 0.8637], ["O", 0.914, 0.4701, 0.7061], ["Si", 0.3073, 0.2434, 0.8343], ["Hf", 0.448, 0.9919, 0.8375], ["O", 0.5041, 0.5994, 0.5409], ["Hf", 0.4611, 0.7672, 0.8927], ["O", 0.7275, 0.5297, 0.5136], ["O", 0.4221, 0.0665, 0.5565], ["O", 0.5122, 0.7692, 0.9508], ["O", 0.4215, 0.8428, 0.5683], ["O", 0.5295, 0.1213, 0.8734], ["O", 0.7456, 0.5263, 0.8273], ["Hf", 0.6684, 0.0503, 0.9046], ["Si", 0.701, 0.6402, 0.8533], ["O", 0.6066, 0.8996, 0.8655], ["Si", 0.2544, 0.7744, 0.8105], ["O", 0.8455, 0.0357, 0.6245], ["O", 0.6762, 0.6683, 0.6791], ["O", 0.0901, 0.7925, 0.9507], ["O", 0.8479, 0.4183, 0.9017], ["Hf", 0.3054, 0.0585, 0.6827], ["O", 0.8923, 0.7586, 0.6897], ["O", 0.1819, 0.585, 0.7154], ["O", 0.2752, 0.774, 0.4802], ["O", 0.076, 0.3603, 0.6262], ["O", 0.8893, 0.3666, 0.5413], ["O", 0.4614, 0.4457, 0.9056], ["Si", 0.4668, 0.9693, 0.5917], ["Hf", 0.0419, 0.6725, 0.5874], ["Si", 0.5849, 0.497, 0.5192], ["O", 0.773, 0.811, 0.6196], ["O", 0.4403, 0.0407, 0.7208], ["O", 0.3612, 0.4312, 0.6031], ["O", 0.2029, 0.2133, 0.578], ["O", 0.6123, 0.1129, 0.4545], ["O", 0.978, 0.5828, 0.94], ["O", 0.2189, 0.894, 0.7843], ["Hf", 0.0953, 0.9523, 0.7467], ["O", 0.9642, 0.5593, 0.7718], ["Hf", 0.515, 0.5932, 0.6805], ["O", 0.416, 0.3352, 0.8208], ["Si", 0.8694, 0.4962, 0.5187], ["O", 0.4976, 0.2383, 0.7544], ["O", 0.8226, 0.9373, 0.5516], ["Hf", 0.3757, 0.6016, 0.5833], ["Si", 0.1134, 0.2138, 0.7719], ["Si", 0.9302, 0.1139, 0.6548], ["O", 0.1833, 0.2775, 0.8105], ["O", 0.9139, 0.0452, 0.7011], ["Si", 0.76, 0.9429, 0.5961], ["O", 0.0262, 0.3198, 0.7552], ["O", 0.1166, 0.1093, 0.4432], ["O", 0.5214, 0.2398, 0.9505], ["O", 0.2525, 0.2725, 0.4831], ["Hf", 0.9944, 0.9629, 0.5322], ["O", 0.927, 0.2546, 0.9566], ["O", 0.6777, 0.1115, 0.7237], ["O", 0.4355, 0.6655, 0.635], ["O", 0.7556, 0.426, 0.6185], ["Hf", 0.2247, 0.9054, 0.9217], ["O", 0.7646, 0.6372, 0.8989]]}, "structure_after_r2scan": {"lattice_angstrom": [[11.106, 0.0, 0.0], [0.0, 11.106, 0.0], [0.0, 0.0, 32.349]], "sites_fractional": [["Si", 0.0203, 0.0069, 0.4271], ["Ge", 0.2174, 0.2362, 0.4284], ["Si", 0.0122, 0.5266, 0.4327], ["Ge", 0.227, 0.7297, 0.4299], ["Si", 0.4863, 0.0378, 0.4469], ["Ge", 0.7225, 0.2162, 0.4319], ["Si", 0.5397, 0.5154, 0.428], ["Ge", 0.7133, 0.7452, 0.4087], ["Si", 0.1043, 0.378, 0.3886], ["Ge", 0.3773, 0.1272, 0.3896], ["Si", 0.124, 0.8708, 0.3851], ["Ge", 0.3781, 0.6161, 0.3909], ["Si", 0.6267, 0.3672, 0.3867], ["Ge", 0.8703, 0.1121, 0.3882], ["Si", 0.5924, 0.8973, 0.384], ["Ge", 0.8832, 0.6296, 0.3857], ["Si", 0.9931, 0.246, 0.3448], ["Ge", 0.251, 0.0009, 0.3443], ["Si", 0.0038, 0.7516, 0.3417], ["Ge", 0.2432, 0.4964, 0.3457], ["Si", 0.5005, 0.248, 0.3439], ["Ge", 0.7424, 0.9949, 0.3424], ["Si", 0.4972, 0.7446, 0.3442], ["Ge", 0.7494, 0.4974, 0.3437], ["Si", 0.1223, 0.125, 0.3004], ["Ge", 0.3778, 0.375, 0.3004], ["Si", 0.1223, 0.625, 0.3004], ["Ge", 0.3778, 0.875, 0.3004], ["Si", 0.6223, 0.125, 0.3004], ["Ge", 0.8778, 0.375, 0.3004], ["Si", 0.6223, 0.625, 0.3004], ["Ge", 0.8778, 0.875, 0.3004], ["Si", 0.0027, 0.0, 0.2575], ["Ge", 0.2472, 0.25, 0.2575], ["Si", 0.0027, 0.5, 0.2575], ["Ge", 0.2472, 0.75, 0.2575], ["Si", 0.5027, 0.0, 0.2575], ["Ge", 0.7472, 0.25, 0.2575], ["Si", 0.5027, 0.5, 0.2575], ["Ge", 0.7472, 0.75, 0.2575], ["Si", 0.1223, 0.375, 0.2146], ["Ge", 0.3778, 0.125, 0.2146], ["Si", 0.1223, 0.875, 0.2146], ["Ge", 0.3778, 0.625, 0.2146], ["Si", 0.6223, 0.375, 0.2146], ["Ge", 0.8778, 0.125, 0.2146], ["Si", 0.6223, 0.875, 0.2146], ["Ge", 0.8778, 0.625, 0.2146], ["Si", 0.0027, 0.25, 0.1717], ["Ge", 0.2472, 0.0, 0.1717], ["Si", 0.0027, 0.75, 0.1717], ["Ge", 0.2472, 0.5, 0.1717], ["Si", 0.5027, 0.25, 0.1717], ["Ge", 0.7472, 0.0, 0.1717], ["Si", 0.5027, 0.75, 0.1717], ["Ge", 0.7472, 0.5, 0.1717], ["Si", 0.1223, 0.125, 0.1287], ["Ge", 0.3778, 0.375, 0.1287], ["Si", 0.1223, 0.625, 0.1287], ["Ge", 0.3778, 0.875, 0.1287], ["Si", 0.6223, 0.125, 0.1287], ["Ge", 0.8778, 0.375, 0.1287], ["Si", 0.6223, 0.625, 0.1287], ["Ge", 0.8778, 0.875, 0.1287], ["Si", 0.9907, 0.0104, 0.0871], ["Ge", 0.2463, 0.2536, 0.0855], ["Si", 0.0052, 0.4978, 0.0834], ["Ge", 0.2479, 0.7527, 0.0857], ["Si", 0.5039, 0.0017, 0.084], ["Ge", 0.7484, 0.2441, 0.0852], ["Si", 0.4993, 0.5071, 0.0861], ["Ge", 0.7512, 0.7462, 0.0844], ["Si", 0.1138, 0.3638, 0.0384], ["Ge", 0.3929, 0.1472, 0.042], ["Si", 0.1199, 0.8889, 0.0485], ["Ge", 0.392, 0.6459, 0.0411], ["Si", 0.62, 0.3755, 0.045], ["Ge", 0.898, 0.1517, 0.0388], ["Si", 0.6298, 0.8758, 0.0413], ["Ge", 0.9139, 0.6443, 0.037], ["Si", 0.0783, 0.2538, 0.9741], ["Ge", 0.2303, 0.0361, 0.0119], ["Si", 0.0113, 0.8123, 0.9922], ["Ge", 0.2661, 0.4964, 0.0105], ["Si", 0.486, 0.2932, 0.9947], ["Ge", 0.782, 0.9889, 0.0049], ["Si", 0.5424, 0.736, 0.9948], ["Ge", 0.739, 0.5348, 0.0173], ["O", 0.3948, 0.8387, 0.8257], ["O", 0.4468, 0.651, 0.704], ["O", 0.9454, 0.594, 0.5481], ["O", 0.3033, 0.9581, 0.9717], ["O", 0.9703, 0.9393, 0.4682], ["O", 0.3786, 0.3929, 0.9849], ["O", 0.6512, 0.3382, 0.8338], ["O", 0.1785, 0.3041, 0.943], ["O", 0.8117, 0.3878, 0.7701], ["O", 0.9531, 0.1539, 0.5298], ["O", 0.7061, 0.0166, 0.9569], ["Si", 0.4068, 0.3567, 0.6314], ["Si", 0.5447, 0.12, 0.7433], ["O", 0.8475, 0.2715, 0.6365], ["O", 0.6097, 0.9767, 0.5939], ["Si", 0.7875, 0.8023, 0.6666], ["O", 0.953, 0.9063, 0.8204], ["Si", 0.9335, 0.4423, 0.7508], ["O", 0.8218, 0.9881, 0.7585], ["O", 0.5052, 0.2588, 0.6152], ["O", 0.5669, 0.6779, 0.8544], ["O", 0.5876, 0.464, 0.7664], ["O", 0.9383, 0.4872, 0.4739], ["O", 0.1628, 0.753, 0.8262], ["O", 0.2815, 0.2669, 0.6471], ["Si", 0.8835, 0.2951, 0.9063], ["O", 0.9884, 0.6321, 0.8636], ["Hf", 0.9942, 0.732, 0.8088], ["O", 0.1911, 0.162, 0.7309], ["O", 0.034, 0.8544, 0.5698], ["O", 0.3534, 0.1347, 0.814], ["O", 0.6287, 0.6311, 0.4335], ["Hf", 0.0027, 0.0726, 0.8468], ["Hf", 0.1392, 0.6357, 0.9125], ["O", 0.9641, 0.2299, 0.8714], ["O", 0.7791, 0.7616, 0.8192], ["O", 0.5369, 0.4545, 0.4739], ["O", 0.3486, 0.2789, 0.8775], ["O", 0.3543, 0.465, 0.741], ["O", 0.7903, 0.2625, 0.4792], ["Si", 0.6963, 0.4282, 0.7987], ["Hf", 0.9046, 0.4534, 0.64], ["O", 0.2289, 0.5535, 0.9589], ["O", 0.3943, 0.9541, 0.8927], ["O", 0.4781, 0.4246, 0.6684], ["O", 0.1117, 0.1113, 0.982], ["O", 0.0436, 0.7937, 0.7506], ["O", 0.5818, 0.0404, 0.7858], ["O", 0.0617, 0.1565, 0.6366], ["Si", 0.1472, 0.269, 0.6187], ["O", 0.732, 0.1969, 0.558], ["Si", 0.8358, 0.2388, 0.526], ["Hf", 0.3529, 0.9103, 0.5092], ["O", 0.4932, 0.9053, 0.4695], ["O", 0.1242, 0.0137, 0.8833], ["O", 0.3912, 0.0043, 0.6321], ["Hf", 0.3049, 0.4119, 0.9194], ["O", 0.9943, 0.6173, 0.6399], ["O", 0.1825, 0.0115, 0.5225], ["Hf", 0.6655, 0.3153, 0.5967], ["O", 0.1855, 0.9586, 0.6903], ["O", 0.7252, 0.9218, 0.6875], ["Si", 0.8953, 0.5761, 0.8989], ["Si", 0.7785, 0.0333, 0.7133], ["O", 0.639, 0.6261, 0.9887], ["O", 0.5964, 0.4102, 0.5526], ["O", 0.0467, 0.1139, 0.7865], ["Si", 0.4602, 0.391, 0.7641], ["Hf", 0.5606, 0.3178, 0.8887], ["O", 0.21, 0.5067, 0.8808], ["O", 0.7447, 0.2406, 0.9068], ["O", 0.2197, 0.6643, 0.5761], ["O", 0.8913, 0.8859, 0.9812], ["O", 0.1195, 0.6167, 0.4457], ["Hf", 0.2705, 0.1651, 0.5247], ["Hf", 0.758, 0.9385, 0.8133], ["O", 0.3706, 0.079, 0.4775], ["Si", 0.328, 0.6066, 0.728], ["O", 0.2853, 0.7505, 0.9024], ["O", 0.3167, 0.686, 0.77], ["Hf", 0.0221, 0.6592, 0.7044], ["O", 0.8196, 0.0449, 0.8589], ["O", 0.9236, 0.4824, 0.7015], ["Si", 0.3213, 0.2699, 0.8285], ["Hf", 0.4611, 0.0143, 0.8361], ["O", 0.4994, 0.615, 0.5297], ["Hf", 0.4615, 0.7811, 0.8892], ["O", 0.7339, 0.553, 0.5104], ["O", 0.4104, 0.0659, 0.5539], ["O", 0.5078, 0.7739, 0.9478], ["O", 0.4153, 0.8449, 0.5664], ["O", 0.5433, 0.1385, 0.8737], ["O", 0.7463, 0.5464, 0.8212], ["Hf", 0.6861, 0.0636, 0.9011], ["Si", 0.7071, 0.6611, 0.8479], ["O", 0.6199, 0.9217, 0.8607], ["Si", 0.2781, 0.7973, 0.7986], ["O", 0.8426, 0.0448, 0.6166], ["O", 0.7203, 0.681, 0.6816], ["O", 0.0976, 0.804, 0.9503], ["O", 0.8627, 0.4351, 0.8946], ["Hf", 0.3076, 0.0807, 0.6787], ["O", 0.9251, 0.7993, 0.6837], ["O", 0.197, 0.6195, 0.7047], ["O", 0.2626, 0.7883, 0.4792], ["O", 0.0684, 0.3875, 0.6253], ["O", 0.8677, 0.3773, 0.5437], ["O", 0.4777, 0.4616, 0.9056], ["Si", 0.4621, 0.9733, 0.5891], ["Hf", 0.0506, 0.6896, 0.584], ["Si", 0.5935, 0.5105, 0.5168], ["O", 0.7776, 0.8218, 0.6168], ["O", 0.4389, 0.0547, 0.7175], ["O", 0.3634, 0.4573, 0.5986], ["O", 0.1948, 0.2416, 0.5735], ["O", 0.6072, 0.1188, 0.452], ["O", 0.9757, 0.5947, 0.9394], ["O", 0.2368, 0.9208, 0.7752], ["Hf", 0.1008, 0.9694, 0.7421], ["O", 0.9744, 0.5779, 0.7664], ["Hf", 0.573, 0.5823, 0.6672], ["O", 0.4109, 0.3722, 0.8108], ["Si", 0.8704, 0.5052, 0.518], ["O", 0.4943, 0.2565, 0.7485], ["O", 0.8131, 0.9421, 0.5455], ["Hf", 0.394, 0.6294, 0.578], ["Si", 0.1224, 0.232, 0.7679], ["Si", 0.9143, 0.1418, 0.6436], ["O", 0.1889, 0.2901, 0.8081], ["O", 0.899, 0.0951, 0.6922], ["Si", 0.7556, 0.9481, 0.5908], ["O", 0.0346, 0.339, 0.7523], ["O", 0.1136, 0.1133, 0.4391], ["O", 0.5355, 0.2539, 0.95], ["O", 0.2401, 0.2833, 0.4802], ["Hf", 0.9856, 0.9775, 0.5277], ["O", 0.9459, 0.2737, 0.9514], ["O", 0.6709, 0.1314, 0.7178], ["O", 0.51, 0.6639, 0.6213], ["O", 0.7237, 0.4678, 0.6305], ["Hf", 0.231, 0.9197, 0.9201], ["O", 0.7717, 0.6524, 0.8932]]}, "definitions": "The barrier for holes is the channel's valence edge less the insulator's, and that for electrons is the insulator's conduction edge less the channel's. By our own rule, the glass's valence edge passes over one filled level for every 20 anions, which in oxides usually puts it 0.2 to 0.7 eV under the highest, and with nitrogen can put it further. Its conduction edge passes over up to as many empty levels that are spread over fewer than ten atoms.", "run_times": ["r²SCAN and HSE06 on the channel's crystal in our DFT code (8 atoms): 40 s on 16 vCPUs (AMD EPYC).", "melt, quench and vibrations of the glass with PET-MAD, 6 runs (108 atoms): 848 to 2,033 s each on 4 vCPUs (AMD EPYC, Intel Xeon).", "r²SCAN relaxation of the glass in our DFT code, 6 runs (108 atoms): 125 to 521 s each on 16 vCPUs (AMD EPYC, Intel Xeon).", "levels of the glass in our DFT code, once with HSE06 and twice with dielectric-dependent PBE0, 6 runs (108 atoms): 339 to 556 s each on 16 vCPUs (AMD EPYC).", "melt and quench of the insulator on the channel with PET-MAD, 10 runs (230 atoms): 612 to 1,210 s each on 16 vCPUs (AMD EPYC, Intel Xeon).", "r²SCAN relaxation of the stack in our DFT code, 10 runs (230 atoms): 181 to 719 s each on 16 vCPUs (AMD EPYC, Intel Xeon)."]}